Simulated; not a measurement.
{"formula": "RbSrH2F", "space_group": "P4/mmm", "property": "relaxed structure and formation energy", "method": {"name": "r²SCAN", "program": "dft", "known_error": "On compounds other than oxides and halides in our tests, it missed measured formation enthalpies by 0.06 eV per atom and volumes by 1.6% on average. Its competing phases and elements may have used any of our builds. Put on one zero, their energies agreed within 0.13 meV per atom in nine of ten, but about one magnetic run in fifty ended in another state."}, "notes": ["A learned potential took the relaxation's first steps, and DFT finished it. No distortion of lower symmetry was looked for, except any that an order of spins or orbitals brings, so the crystal may be unstable against one.", "The hull is built from a list of measured and predicted phases of these elements, in the same method. Most of those were relaxed by a learned potential and then loosely by DFT, which in a few left the potential's cell as it was.", "The formation energy leaves out zero-point energy, which matters with so much hydrogen.", "The formation energy is relative to bcc Rb, fcc Sr (ferromagnetic in r²SCAN, unlike the real metal; the moments lower that metal by about 8 meV per Sr atom), H₂ molecules and F₂ molecules.", "Our list of phases has no other structure of this formula, so none was compared.", "The gap in r²SCAN is typically 20 to 30% too narrow, by our tests."], "values": {"formation_energy_eV_per_atom": -1.503, "energy_above_hull_meV_per_atom": 70, "cohesive_energy_eV_per_atom": 3.12, "band_gap_eV": 3.14, "gap_is_direct": true, "least_direct_gap_eV": 3.14, "density_g_per_cm3": 2.97, "volume_Å3_per_atom": 21.69, "magnetic_order": "none", "dimensions_of_bonding": 3, "is_polar": false, "nearest_neighbours_Å": {"Sr–F": 2.36, "Sr–H": 2.4, "Rb–H": 3.36}, "neighbours": {"Rb": "8 H at 3.36 Å and 4 F at 3.39 Å [RbH₈F₄ cuboctahedron]", "Sr": "2 F at 2.36 Å (F–Sr–F 180°) and 4 H at 2.40 Å [SrF₂H₄ octahedron]", "H": "2 Sr at 2.40 Å (180° apart) and 4 Rb at 3.36 Å", "F": "2 Sr at 2.36 Å (180° apart) and 4 Rb at 3.39 Å"}, "lowest_mixture_of_other_formulas": [{"formula": "RbH", "space_group": "Fm-3m", "share_of_atoms": 0.4, "formation_energy_eV_per_atom": -0.257, "structure_is_from": "the Materials Project"}, {"formula": "SrF2", "space_group": "Fm-3m", "share_of_atoms": 0.3, "formation_energy_eV_per_atom": -4.24, "structure_is_from": "the Materials Project"}, {"formula": "SrH2", "space_group": "Pnma", "share_of_atoms": 0.3, "formation_energy_eV_per_atom": -0.661, "structure_is_from": "the Materials Project"}], "energy_above_that_mixture_meV_per_atom": 70}, "structure": {"cell": {"a": 4.792, "c": 4.722}, "sites": [["Rb", "1a", 0, 0, 0], ["Sr", "1d", 0.5, 0.5, 0.5], ["H", "2e", 0, 0.5, 0.5], ["F", "1c", 0.5, 0.5, 0]], "relaxed_in": "r²SCAN", "before_relaxation": {"source": "a calculated one from the Alexandria database", "space_group": "P4/mmm", "cell": {"a": 4.821, "c": 4.773}, "sites": [["Rb", "1a", 0, 0, 0], ["Sr", "1d", 0.5, 0.5, 0.5], ["H", "2e", 0, 0.5, 0.5], ["F", "1c", 0.5, 0.5, 0]]}}, "notes_on_the_results": {"notes": ["Through its 4 H and 2 F, Sr shares corners with 6 Sr (Sr–F/H–Sr 180°). That count leaves out Rb.", "No moments survive from a start with parallel spins.", "The band gap is direct, at M."]}, "run_times": {"relaxation_and_ground_state": ["The learned potential PET-MAD, first guess at the structure, which DFT may not use (5 atoms): 13 s on 4 vCPUs (AMD EPYC).", "r²SCAN single point, 2 runs (5 atoms): 6 s (360 k-points) and 8 s (5×5×5 k-mesh, spin-polarised) on 4 vCPUs (Intel Xeon).", "r²SCAN relaxation (5 atoms, 5×5×5 k-mesh, 4 steps): 8 s on 4 vCPUs (Intel Xeon).", "r²SCAN single point with band energies, 2 runs (5 atoms, 5×5×5 k-mesh): 7 s (bands at 3 k-points) and 10 s (bands at 58 k-points) on 4 vCPUs (Intel Xeon).", "Together these used 3.5 vCPU-minutes."]}}